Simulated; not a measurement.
{"title": "Al(CH₃)₃(g) → Al(CH₃)₂* + CH₃*, at two bonded surface atoms (bare In and bare P) on InP(110)", "sort": "dissociative adsorption", "process": "epitaxy on InP from the vapour, or its doping, pretreatment or contamination", "equation": "Al(CH₃)₃(g) → Al(CH₃)₂* + CH₃*", "surface": "InP(110): unreconstructed, and the face of cleavage rather than the usual one of growth. It is clean. The site is two bonded surface atoms (In and P), which are bare. In the equation, * marks a group on the surface.", "molecules": ["trimethylaluminium"], "series": [{"series": "dissociative adsorption, as the face changes (reaction: Al(CH₃)₃(g) → Al(CH₃)₂* + CH₃*; crystal: InP; cover of the other sites: none)", "what_changes": "the face", "here": "(110), at two bonded surface atoms (bare In and bare P)"}, {"series": "dissociative adsorption, as the reaction changes (crystal: InP; face: (110); cover of the other sites: none; at two bonded surface atoms (bare In and bare P))", "what_changes": "the reaction", "here": "Al(CH₃)₃(g) → Al(CH₃)₂* + CH₃*"}, {"series": "dissociative adsorption, as the crystal changes (reaction: Al(CH₃)₃(g) → Al(CH₃)₂* + CH₃*; face: (110); cover of the other sites: none; site: two bonded surface atoms)", "what_changes": "the crystal", "here": "InP, at two bonded surface atoms (bare In and bare P)"}, {"series": "dissociative adsorption, as the site changes (reaction: Al(CH₃)₃(g) → Al(CH₃)₂* + CH₃*; crystal: InP; face: (110); cover of the other sites: none)", "what_changes": "the site", "here": "at two bonded surface atoms (bare In and bare P)"}], "method": {"slab": "The slab has 5 atomic layers, and was built at the bulk's r²SCAN+rVV10 lattice constants. Its lowest layer is held, as is the underside's ending of H. The top's reconstruction and cover were chosen, and weren't tested against others. For this record DFT relaxed all but the 24 held atoms of the slab's 72 (In₃₀P₃₀H₁₂), in a periodic cell of 12.49 by 11.77 Å at 90° (1.47 nm²) that is 27.5 Å high. Any DFT that went into making the slab beforehand, as for its lattice constants, was done in our DFT code, another plane-wave PAW code.", "dft": "Plane-wave PAW DFT in VASP 6.6.1, with a cutoff of 500 eV, a 2×2 mesh of k-points shifted from Γ by 0.5 and 0.5 of a step, Gaussian smearing of 0.02 eV and a dipole correction. Each gas is one molecule in a box, at the same cutoff. The PAW datasets are VASP's Al, C_GW_new, H_GW, In_d and P_h, whose projectors are applied in real space on slabs. Structures were converged on r²SCAN+rVV10's own forces, to 0.03 eV/Å unless a doubt says otherwise, by our optimiser, in which a learned potential only chooses the next point. Each energy is then a single point from a fresh start, with its total moment held at a whole number. Where a closed shell on a slab had orbitals that polarise easily, or a narrow gap, a start with opposed moments was tried too, and a triplet if that won, if the gap was narrow or, in r²SCAN+rVV10, if one atom had filled and empty levels close together. A molecule with a small gap was tried at other total moments. Other methods began from r²SCAN+rVV10's moments, and on a slab kept an open shell's total. The lowest state is given, and that search can miss a lower one. The values in HSE06-D3(BJ), rev-vdW-DF2 and RPBE are such single points on r²SCAN+rVV10's structures, and not those methods' own minima or saddles. RPBE has no dispersion term, so can put a state that dispersion binds, as it does a large adsorbed molecule, far too high. Short launches in RPBE start each run, seed its spins, and print the charges of r²SCAN+rVV10's orbitals, which they then hold still. Their energies and forces, of which VASP can warn, aren't used.", "search": "Paths were searched with the potential PET-MAD (PET-MAD-S 1.6, learned from r²SCAN without spin), with D3(BJ) added. From 2 choices of reacting atoms it relaxed 100 poses with the bonds half made, tried to climb from 14 of them to saddles, and drove the bonds from 10 other starts, and found 11 paths, repeats included. The choices were of these sorts: Al(CH₃)₂ goes to the In atom and CH₃ to the P atom; Al(CH₃)₂ goes to the P atom and CH₃ to the In atom. One of the lowest paths was then tried in DFT. Each saddle has a negative curvature in DFT, and was followed down on both sides. A lower path, or another reaction altogether, may exist. Any barrier between the gas and the path's start wasn't searched for in DFT.", "zero_point_terms": "They are harmonic, from the vibrations of 19 atoms at and around the reacting bonds, with all the others held. Each is for r²SCAN+rVV10's own states, and needn't suit a method whose value is between others. DFT's are from central differences of 0.03 Å, which soften the turning of an X–H, so that a free H₂'s or HF's reads up to about 200i cm⁻¹. "}, "known_errors": ["This sort of step missed our check against measurements. Against 3 measured activation energies of hydrides' and HCl's sticking on Si(001) and Ge(001), with zero-point terms added and the lowest of our mechanisms for each, r²SCAN+rVV10 was off by 0.33 eV on average (98% of their mean size), and too low in each. On the same structures the error was 0.26 eV (77%) in HSE06-D3(BJ), 0.21 eV (62%) in rev-vdW-DF2, 0.19 eV (57%) in RPBE. An apparent activation energy of sticking is only a rough measure of the saddle's energy from the gas. These checks, and any counts of repeated searches, are from calculations in our DFT code, another code. On our DFT code's structures for 81 cases, VASP's barriers and energies differed from that code's by a mean 0.016 eV in r²SCAN+rVV10 (1.4% of their mean size), by 0.009 eV or less in HSE06-D3(BJ) and RPBE (under 1%), and by 0.031 eV in rev-vdW-DF2 (3%). In the 38 quickest of 64 cases that were repeated whole, r²SCAN+rVV10's values differed by a median 0.013 eV (1%). But three of those searches ended with another path or site, and had values up to fourfold, or 1.5 eV, apart.", "In 94 random steps of this kind, a second search with two to four times the tries found a path more than 0.1 eV lower, or one with no barrier, in 6, where barriers averaged 1.0 eV. Six slower ones hadn't ended, and neither search can find a mechanism that wasn't among its routes.", "In our DFT code, a finer k-mesh moved barriers and reaction energies by under 0.01 eV on average (under 1%), and by 0.17 eV at most.", "Energies are electronic ones, extrapolated to no smearing, with no zero-point, thermal or entropy terms and no spin–orbit coupling. They hold for this slab and coverage, and the slab's size wasn't varied for this case."], "reacting_bonds": {"site_and_mechanism": "Al(CH₃)₂ goes to the P atom and CH₃ to the In atom", "bonds_to_form": ["Al73–P4", "C74–In8"], "bonds_to_break": ["Al73–C74"]}, "outcome": "One saddle was found on the path.", "values": [{"quantity": "barrier", "definition": "The energy of the saddle less that of the adsorbed complex. The path itself starts 0.31 eV above the latter, and no barrier between those two was calculated.", "eV": {"r²SCAN+rVV10": 0.47, "HSE06-D3(BJ)": 0.41, "rev-vdW-DF2": 0.42, "RPBE": 0.19}, "agreement": "The slab's 3 methods with dispersion span 0.06 eV, or 13% of r²SCAN+rVV10's value.", "zero_point_term_to_add_eV": {"r²SCAN+rVV10": -0.02}}, {"quantity": "saddle's energy from the gas", "definition": "The energy of the saddle less that of the reactants apart. It's negative where the saddle lies below the gas's level.", "eV": {"r²SCAN+rVV10": -0.99, "HSE06-D3(BJ)": -1.15, "rev-vdW-DF2": -0.81, "RPBE": -0.01}, "agreement": "The slab's 3 methods with dispersion agree on the sign, and span 0.34 eV, or 34% of r²SCAN+rVV10's value.", "zero_point_term_to_add_eV": {"r²SCAN+rVV10": 0.05}}, {"quantity": "reverse barrier", "definition": "The energy of the saddle less that of the path's end.", "eV": {"r²SCAN+rVV10": 0.32, "HSE06-D3(BJ)": 0.35, "rev-vdW-DF2": 0.32, "RPBE": 0.07}, "agreement": "The slab's 3 methods with dispersion span 0.03 eV, or 9% of r²SCAN+rVV10's value.", "zero_point_term_to_add_eV": {"r²SCAN+rVV10": 0.0}}, {"quantity": "adsorption energy", "definition": "The energy of the adsorbed complex less that of the reactants apart. It's negative where the gas binds, before it reacts. Only places near the reacting sites were searched.", "eV": {"r²SCAN+rVV10": -1.45, "HSE06-D3(BJ)": -1.57, "rev-vdW-DF2": -1.23, "RPBE": -0.21}, "agreement": "The slab's 3 methods with dispersion agree on the sign, and span 0.34 eV, or 23% of r²SCAN+rVV10's value. RPBE, without dispersion, has the same sign as r²SCAN+rVV10.", "zero_point_term_to_add_eV": {"r²SCAN+rVV10": 0.06}}, {"quantity": "reaction energy", "definition": "The energy of the path's end less that of the reactants apart. It's negative where the step releases energy. The product is the minimum in which this path ends, and may not be the lowest.", "eV": {"r²SCAN+rVV10": -1.3, "HSE06-D3(BJ)": -1.51, "rev-vdW-DF2": -1.14, "RPBE": -0.08}, "agreement": "The slab's 3 methods with dispersion agree on the sign, and span 0.37 eV, or 28% of r²SCAN+rVV10's value. RPBE, without dispersion, has the same sign as r²SCAN+rVV10.", "zero_point_term_to_add_eV": {"r²SCAN+rVV10": 0.05}}, {"quantity": "reaction energy to the lowest product found", "definition": "The same equation's energy, to the lowest product of a separate search over sites and conformers, which a learned potential proposed and DFT relaxed. No path to that product was calculated. This case's series take this value. Its route or site, before it relaxed: Al(CH₃)₂ goes to the P atom and CH₃ to the In atom. In it P4 is bonded to Al73, In7, In16 and In8; In8 is bonded to C74, P5, P20 and P4; Al73 is bonded to C82, C78, P4 and P6; C74 is bonded to H75, H76, H77 and In8.", "eV": {"r²SCAN+rVV10": -1.42, "HSE06-D3(BJ)": -1.59, "rev-vdW-DF2": -1.24, "RPBE": -0.36}, "agreement": "The slab's 3 methods with dispersion agree on the sign, and span 0.35 eV, or 25% of r²SCAN+rVV10's value. RPBE, without dispersion, has the same sign as r²SCAN+rVV10."}], "rate_constants": {"about": "log₁₀ of rates in s⁻¹ over one saddle at one site, by harmonic transition-state theory. Each takes its method's energies, and r²SCAN+rVV10's quantum vibrations of the atoms that the zero-point terms cover, with those under 50 cm⁻¹ raised to that. The spread is that of the methods with dispersion. It isn't the whole error, since tunnelling, other paths, anharmonic motion and the other atoms' entropy are left out. None is given where a barrier is too low for the theory, or from a molecule that the method binds by under 3kT. They haven't been checked against measurements, and aren't rates of growth or etching.", "tables": [{"of": "From the gas over the saddle. It's for a free site and an ideal gas at 1 Torr, and holds while adsorbed molecules mostly desorb again. None is given where they would mostly fill the site.", "rates": [{"celsius": 700, "log10_per_second": {"r²SCAN+rVV10": null, "HSE06-D3(BJ)": null, "rev-vdW-DF2": 4.2, "RPBE": 0.1}}]}, {"of": "From the adsorbed complex over the saddle. The molecule can desorb instead, so this doesn't rank gases by how readily they react.", "rates": [{"celsius": 400, "log10_per_second": {"r²SCAN+rVV10": 10.0, "HSE06-D3(BJ)": 10.4, "rev-vdW-DF2": 10.3, "RPBE": null}, "spread_in_decades": 0.4}, {"celsius": 550, "log10_per_second": {"r²SCAN+rVV10": 10.6, "HSE06-D3(BJ)": 11.0, "rev-vdW-DF2": 10.9, "RPBE": null}, "spread_in_decades": 0.4}, {"celsius": 700, "log10_per_second": {"r²SCAN+rVV10": 11.1, "HSE06-D3(BJ)": 11.4, "rev-vdW-DF2": 11.3, "RPBE": null}, "spread_in_decades": 0.3}]}, {"of": "Backwards from the path's end over the saddle.", "rates": [{"celsius": 400, "log10_per_second": {"r²SCAN+rVV10": 9.9, "HSE06-D3(BJ)": 9.6, "rev-vdW-DF2": 9.8, "RPBE": 11.7}, "spread_in_decades": 0.3}, {"celsius": 550, "log10_per_second": {"r²SCAN+rVV10": 10.3, "HSE06-D3(BJ)": 10.1, "rev-vdW-DF2": 10.3, "RPBE": 11.8}, "spread_in_decades": 0.2}, {"celsius": 700, "log10_per_second": {"r²SCAN+rVV10": 10.6, "HSE06-D3(BJ)": 10.4, "rev-vdW-DF2": 10.6, "RPBE": 11.9}, "spread_in_decades": 0.2}]}]}, "notes": ["HSE06-D3(BJ)'s exact exchange is on VASP's coarser grid (PRECFOCK = Fast). "], "states": {"about": "All of these are r²SCAN+rVV10's, unless a key names another method. An atom's number is its place in the cell, and a bonded neighbour is any atom within about 1.3 times the sum of the covalent radii, which at a saddle can be a mere contact. Energies count from the surface before the step, with any arriving gas far away. An imaginary wavenumber is from DFT's curvature along a direction that the optimiser's model gave, so its size is roughly a lower limit. A slab's gap and edges are those of the whole thin slab at its k-points, surface states and underside included, so they aren't the material's own. Those points omit Γ, so they can overstate even the slab's gap, and serve only to compare states. Where a molecule has no bound empty level, its LUMO is a state of its box. The dipole is the whole cell's, and is positive where its positive end is on top. Bader's charges are from VASP's smooth valence density, in basins that critic2 found, and in tests lay up to 0.23 e from those of our DFT code (about 6% of Si's, and 10% of H's). ", "in_order": [{"state": "the surface before the step", "is": "a minimum", "bonded_neighbours_Å": {"P4": "In7 2.51, In8 2.51, In16 2.57", "In8": "P5 2.51, P4 2.51, P20 2.52"}, "bader_charges_e": {"P4": -0.79, "In8": 0.84}, "gap_eV": {"r²SCAN+rVV10": 1.96, "HSE06-D3(BJ)": 2.37}, "band_edges_from_the_vacuum_eV": {"r²SCAN+rVV10": {"highest_filled": -5.61, "lowest_empty": -3.66}, "HSE06-D3(BJ)": {"highest_filled": -5.83, "lowest_empty": -3.46}}, "dipole_e_Å": -0.01}, {"state": "the arriving gas", "is": "a molecule of AlC₃H₉", "lengths_Å": {"Al73–C74": 1.95}, "bonded_neighbours_Å": {"Al73": "C82 1.95, C74 1.95, C78 1.95", "C74": "H76 1.09, H77 1.09, H75 1.10, Al73 1.95"}, "bader_charges_e": {"Al73": 2.25, "C74": -0.7}, "homo_lumo_gap_eV": {"r²SCAN+rVV10": 5.74, "HSE06-D3(BJ)": 6.4}}, {"state": "the adsorbed complex", "is": "a minimum off the path, the lowest that was found with the gas whole, which may lie at another site", "energy_eV": -1.45, "lengths_Å": {"Al73–C74": 2.01, "Al73–P4": 2.5, "H81–In2": 2.22}, "bonded_neighbours_Å": {"In2": "H81 2.22, P11 2.52, P10 2.53, P14 2.56, C78 2.73", "P4": "Al73 2.50, In8 2.53, In7 2.53, In16 2.60", "Al73": "C82 1.96, C74 2.01, C78 2.02, P4 2.50", "C74": "H76 1.09, H75 1.10, H77 1.10, Al73 2.01", "H81": "C78 1.10, In2 2.22"}, "bader_charges_e": {"In2": 0.93, "P4": -1.1, "Al73": 2.25, "C74": -0.65, "H81": -0.11, "sum over the atoms from the gas": 0.08}, "gap_eV": {"r²SCAN+rVV10": 2.0, "HSE06-D3(BJ)": 2.43}, "dipole_e_Å": -0.03, "other_bonds_since_the_reactants": "In2–C78 and In2–H81 formed"}, {"state": "the path's start", "is": "a minimum", "energy_eV": -1.15, "lengths_Å": {"Al73–P4": 2.5, "C74–In8": 2.46, "Al73–C74": 2.11}, "other_bonds_since_the_reactants": "In8–Al73 formed"}, {"state": "the saddle", "is": "a saddle", "energy_eV": -0.99, "lengths_Å": {"Al73–P4": 2.34, "C74–In8": 2.22, "Al73–C74": 2.77}, "angles_deg": {"C74–Al73–P4": 92, "Al73–C74–In8": 79}, "bonded_neighbours_Å": {"P4": "Al73 2.34, In7 2.51, In16 2.54, In8 2.62", "In8": "C74 2.22, P20 2.54, P5 2.55, P4 2.62", "Al73": "C78 1.94, C82 1.95, P4 2.34", "C74": "H76 1.09, H75 1.10, H77 1.10, In8 2.22"}, "bader_charges_e": {"P4": -1.31, "In8": 0.98, "Al73": 2.21, "C74": -0.37, "sum over the atoms from the gas": 0.32}, "gap_eV": {"r²SCAN+rVV10": 2.0, "HSE06-D3(BJ)": 2.43}, "dipole_e_Å": 0.18}, {"state": "the path's end", "is": "a minimum", "energy_eV": -1.3, "lengths_Å": {"Al73–P4": 2.32, "C74–In8": 2.17, "Al73–C74": 4.98}, "bonded_neighbours_Å": {"P4": "Al73 2.32, In7 2.53, In16 2.59, In8 2.68", "In8": "C74 2.17, P5 2.55, P20 2.58, P4 2.68", "Al73": "C78 1.95, C82 1.95, P4 2.32", "C74": "H76 1.09, H75 1.09, H77 1.09, In8 2.17"}, "bader_charges_e": {"P4": -1.32, "In8": 1.01, "Al73": 2.18, "C74": -0.33, "sum over the atoms from the gas": 0.34}, "gap_eV": {"r²SCAN+rVV10": 2.02, "HSE06-D3(BJ)": 2.45}, "dipole_e_Å": 0.25}]}, "structures": {"about": "Positions in Å of the reacting groups and the atoms that hold them, with the vacuum along +z. The slab is periodic in its plane, so two bonded atoms may be printed a cell apart. The minima and saddles are r²SCAN+rVV10's.", "the path's start": "P4 2.05 4.15 15.82; P5 6.23 4.13 15.98; In7 -0.06 5.44 15.35; In8 4.19 5.55 15.51; In16 2.12 2.79 13.67; P20 4.16 7.28 13.67; Al73 2.51 5.40 17.93; C74 3.95 6.88 17.56; H75 5.05 6.92 17.47; H76 3.54 7.81 17.15; H77 3.83 6.97 18.66; C78 3.17 4.14 19.27; H79 3.39 4.63 20.22; H80 2.44 3.35 19.47; H81 4.10 3.66 18.94; C82 0.84 6.44 18.11; H83 0.87 7.08 19.01; H84 0.68 7.16 17.28; H85 -0.05 5.82 18.22", "the saddle": "P4 2.07 4.33 15.64; P5 6.22 4.15 15.99; In7 -0.14 5.49 15.27; In8 4.26 5.77 15.75; In16 2.10 2.75 13.66; P20 4.17 7.26 13.69; Al73 2.27 4.55 17.96; C74 3.92 6.76 17.71; H75 4.81 7.40 17.80; H76 3.05 7.41 17.72; H77 3.95 6.14 18.62; C78 3.44 3.35 18.94; H79 3.68 3.73 19.94; H80 2.95 2.38 19.08; H81 4.38 3.17 18.42; C82 0.84 5.66 18.70; H83 1.08 6.01 19.71; H84 0.63 6.55 18.09; H85 -0.09 5.08 18.77", "the path's end": "P4 2.12 4.34 15.72; P5 6.25 4.12 15.99; In7 -0.14 5.40 15.31; In8 4.34 5.81 15.90; In16 2.10 2.85 13.60; P20 4.17 7.21 13.74; Al73 2.00 2.48 17.10; C74 4.05 6.98 17.71; H75 4.84 7.72 17.80; H76 3.09 7.49 17.66; H77 4.07 6.31 18.57; C78 3.70 1.75 17.73; H79 4.01 2.30 18.63; H80 3.62 0.70 18.03; H81 4.53 1.89 17.03; C82 0.30 1.73 17.72; H83 0.42 0.69 18.05; H84 -0.05 2.29 18.60; H85 -0.52 1.81 17.00"}, "run_times": ["relaxations with the learned potential PET-MAD and D3(BJ) (72 atoms): 23 s on 8 vCPUs (AMD EPYC).", "search for the step's paths with the learned potential PET-MAD and D3(BJ) (85 atoms): 2,084 s on 16 vCPUs (AMD EPYC).", "r²SCAN+rVV10 relaxation in VASP, with the learned potential PET-MAD choosing the steps, 7 runs (72 to 85 atoms): 731 to 3,341 s each on 32 vCPUs (AMD EPYC, Intel Xeon).", "r²SCAN+rVV10 single point in VASP, after a rough start in RPBE, 10 runs (72 to 85 atoms): 556 to 1,018 s each on 32 vCPUs (AMD EPYC, Intel Xeon).", "r²SCAN+rVV10 relaxation of a molecule in VASP, with the learned potential PET-MAD choosing the steps (13 atoms): 961 s on 8 vCPUs (Intel Xeon).", "r²SCAN+rVV10 single point of a molecule in VASP, after a rough start in RPBE (13 atoms): 158 s on 8 vCPUs (AMD EPYC).", "r²SCAN+rVV10 search for saddles and their ends in VASP, with the learned potential PET-MAD choosing the steps (85 atoms): 9,345 s on 32 vCPUs (AMD EPYC).", "rev-vdW-DF2 single point of a molecule in VASP, after a rough start in RPBE (13 atoms): 60 s on 8 vCPUs (Intel Xeon).", "RPBE single point of a molecule in VASP, after a rough start in RPBE (13 atoms): 38 s on 8 vCPUs (AMD EPYC).", "HSE06-D3(BJ) single point of a molecule in VASP, after a rough start in RPBE (13 atoms): 53 s on 8 vCPUs (Intel Xeon).", "rev-vdW-DF2 single point in VASP, after a rough start in RPBE, 5 runs (72 to 85 atoms): 287 to 615 s each on 32 vCPUs (AMD EPYC, Intel Xeon).", "RPBE single point in VASP, after a rough start in RPBE, 5 runs (72 to 85 atoms): 230 to 483 s each on 32 vCPUs (AMD EPYC, Intel Xeon).", "HSE06-D3(BJ) single point in VASP, after a rough start in RPBE, 5 runs (72 to 85 atoms): 2,267 to 11,886 s each on 32 vCPUs (AMD EPYC).", "r²SCAN+rVV10 force constants by finite differences in VASP, 4 runs (72 to 85 atoms): 6,130 to 21,593 s each on 32 vCPUs (AMD EPYC).", "r²SCAN+rVV10 force constants by finite differences in VASP (13 atoms): 3,105 s on 8 vCPUs (Intel Xeon).", "search for the lowest product with the learned potential PET-MAD and D3(BJ) (85 atoms): 231 s on 16 vCPUs (Intel Xeon)."]}